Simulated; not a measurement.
{"property": "hyperfine couplings of a paramagnetic defect, as ESR and ENDOR would see them", "host": "polar orthorhombic HfO₂", "formula": "HfO2", "defect": "N on a site of O next to Ti on a site of Hf", "symbol": "N_O–Ti_Hf", "charge": 0, "spin_S": "1/2", "lies_on": "site 1 of O's 2 kinds (3 Hf at a mean 2.10 Å in the crystal)", "method": "Every coupling is calculated by DFT, and not measured, in the plane-wave PAW program VASP 6.6.1 (a patched build), with the tensors as in Szász, Hornos, Marsman and Gali (Phys. Rev. B 88, 075202). Each is under its method's name: the screened hybrid HSE06; DD-PBE0, an unscreened hybrid with a share of 1/ε∞ = 0.212 of exact exchange (with ε∞ from r²SCAN in our DFT code); the meta-GGA r²SCAN; or the GGA PBEsol. With less exact exchange a trapped carrier tends to spread further. The cell has 144 sites, on r²SCAN's lattice from our DFT code, with the Γ point alone, a cutoff of 400 eV and the PAW files Hf_sv, N, O and Ti_sv. The starting structure and the spin came from an earlier search over sites, shapes and spins, in r²SCAN and HSE06 in our DFT code. HSE06 relaxed it at that spin, aiming at forces under 0.05 eV/Å. Each method was then made self-consistent at that one structure and spin, from HSE06's orbitals. The contact term includes VASP's perturbative term for the core's polarisation at N, O and Ti, which VASP finds with a GGA's potential in every method. It leaves out the frozen core's polarisation at Hf. No quadrupole coupling is given for Hf, as the field gradient there depends too much on the PAW file or on spin–orbit coupling. The calculation is scalar-relativistic, with no spin–orbit coupling, and so has no g shift and no orbital term. It has no vibrations either. Nuclear spins, moments and abundances are from EasySpin's table, after Stone (IAEA INDC(NDS)-0658 and 0650).", "lab_check": "For transition-metal guests' own nuclei, the method missed its check against 28 measured couplings: HSE06's median error in a coupling's size was 39%, with 8 within 30%. DD-PBE0's was 39%, r²SCAN's 51% and PBEsol's 48%. Even the 16 d³ and d⁵ ions of V to Fe, which have little orbital moment, were all too small in size in HSE06, by 30 to 57%. The 5 d⁷ and d⁸ ions of Co, Ni and Cu, whose orbital term is left out, were all too large, by 15 to 216%. For nuclei other than transition-metal guests' own, the method passed its check against 73 measured couplings of 45 centres: HSE06's median error in a coupling's size was 7%, with 65 within 30%. DD-PBE0's was 7%, r²SCAN's 10% and PBEsol's 19%. HSE06's median error in 16 measured quadrupole couplings' sizes was 8%, and 58 of 71 centres had the point group of their source's model. Signs weren't checked, and many of the measured values were read from abstracts or from others' tables. Another 8 measured centres have no finished calculation.", "known_error": "In tests in HSE06 on a few centres, the largest coupling of the atom with the most spin changed by up to 7% in a cell twice as large (5 centres, in SiC, AlN, Si₃N₄ and HfO₂), by up to 3% with a higher cutoff and finer grids (9 centres), and by under 1% when relaxed further (10). In the first two of those tests, weaker couplings changed by up to 11% and 6%. All of those were at the Γ point. For five more centres in smaller cells of InGaZnO₄, In₂O₃ and ZnO, three of them at a mean-value point, the higher cutoff and finer grids changed none by over 4%. In narrower gaps the spin reaches further, and the errors are larger: for Se⁺ in Si, in PBEsol, 512 sites on a mesh changed the nearest Si's coupling by about 20%, and a weaker one by over a factor of two. Each PAW file was tested on a few small radicals or free ions, against all-electron X2C in PySCF in the same functional, with the coupling's operator by our own code. Each isotope below has VASP's error in a for the worst test with s-like spin, and for the worst with pure p or d spin, whose a comes from polarisation alone, where there was such a test. Those errors are percentages of the all-electron HSE06 value, and a positive one lies on the side away from zero. With p or d spin, much of r²SCAN's and PBEsol's difference from HSE06 in a is this error in the core's treatment, so b and the atoms' spins compare the functionals more fairly. The field gradients weren't tested in that way. Quadrupole couplings of B, Zn, Ga, Ge and In may be somewhat off. Searching 61 defects again, with three times the random moves, found a lower state at 7 of their 183 stable charges (4%).", "definitions": "Couplings are for H = S·A·I, with the state's whole spin S, and include the sign of the isotope's magnetic moment. The isotropic part a is the contact term. The axial part b is half of the dipolar principal value of largest size, so an axial tensor has a + 2b along its axis and a − b across it. At g = 2, 28.0 MHz splits a line by 1 mT. Vzz is the electric field gradient's principal value of largest size, and η is |Vxx − Vyy|/|Vzz|. In the methods other than HSE06, b and Vzz are from the principal values whose axes lie nearest to HSE06's. An atom's spin is the net spin, in electrons, of all the space that is nearer to it than to any other atom, so a vacancy's is shared among its neighbours. The parts by angular momentum are those within its PAW sphere, which misses much of a diffuse orbital and can take in some of a neighbour's. Places are in Å from the defect's middle. They and the axes are in the Cartesian frame of the primitive cell below. A small v is a vacancy.", "notes": ["In the search this charge was never the lowest, at any Fermi level in the gap, so it would be seen only out of equilibrium, as after light or irradiation.", "In the search for starts this host's cell held electrons even around isovalent Zr, so a weakly held electron may be partly the host's own."], "structure_in_HSE06": {"in_words": "One N lies on a 3-fold site of O, with 1 Ti at 1.94 Å, 2 Hf at 2.26 Å and 8 O at 2.61 to 2.87 Å. One Ti lies on a 7-fold site of Hf, with 1 N at 1.94 Å and 6 O at 2.03 to 2.28 Å. Those two atoms are 1.94 Å apart.", "atoms_as_element_x_y_z_spin": ["N -0.44 0.79 -0.35 0.85", "Ti 0.44 -0.79 0.35 -0.02", "O 1.39 -2.07 -0.90 0.00", "O -0.93 -1.70 1.54 0.00", "O 0.91 0.23 2.08 0.02", "O 2.11 0.22 -0.34 0.03", "O 1.64 -2.12 1.59 0.00", "Hf -2.25 1.94 0.36 -0.01", "Hf 0.06 1.93 -2.24 -0.01", "O -1.18 -1.72 -0.95 0.04", "O -1.19 3.26 -0.94 0.00", "O -3.08 0.26 -0.40 0.04", "O -1.69 0.94 -2.92 0.02", "O -1.73 0.98 2.20 0.00", "O 1.42 2.89 -0.94 0.02"]}, "spin_on_all_atoms_by_element": {"HSE06": {"Hf": -0.01, "N": 0.85, "O": 0.18, "Ti": -0.02}, "DD-PBE0": {"Hf": -0.01, "N": 0.84, "O": 0.19, "Ti": -0.02}, "r²SCAN": {"Hf": -0.01, "N": 0.82, "O": 0.21, "Ti": -0.02}, "PBEsol": {"Hf": 0.0, "N": 0.74, "O": 0.27, "Ti": -0.01}}, "isotopes": {"¹⁴N": {"I": "1", "γ/2π_MHz/T": 3.078, "Q_barn": 0.02044, "natural_abundance_percent": 99.632, "tests_on_radicals": {"with s-like spin": {"all_electron_a_in_HSE06_MHz": 127, "VASP's_error_percent": {"HSE06": 2, "r²SCAN": 13, "PBEsol": 5}}, "with pure p spin": {"all_electron_a_in_HSE06_MHz": 26.2, "VASP's_error_percent": {"HSE06": 6, "r²SCAN": 67, "PBEsol": 22}}, "VASP's_error_in_b_in_HSE06_percent": 3}}, "⁴⁷Ti": {"I": "5/2", "γ/2π_MHz/T": -2.404, "Q_barn": 0.302, "natural_abundance_percent": 7.44, "tests_on_radicals": {"with pure d spin": {"all_electron_a_in_HSE06_MHz": 54.8, "VASP's_error_percent": {"HSE06": 21, "r²SCAN": -7}}, "with s-like spin": {"all_electron_a_in_HSE06_MHz": -40.1, "VASP's_error_percent": {"HSE06": -18, "r²SCAN": 28, "PBEsol": -20}}, "VASP's_error_in_b_in_HSE06_percent": 6}}, "¹⁷O": {"I": "5/2", "γ/2π_MHz/T": -5.774, "Q_barn": -0.0256, "natural_abundance_percent": 0.038, "tests_on_radicals": {"with s-like spin": {"all_electron_a_in_HSE06_MHz": -275, "VASP's_error_percent": {"HSE06": 3, "r²SCAN": 15, "PBEsol": 6}}, "with pure p spin": {"all_electron_a_in_HSE06_MHz": -58.8, "VASP's_error_percent": {"HSE06": 5, "r²SCAN": 69, "PBEsol": 19}}, "VASP's_error_in_b_in_HSE06_percent": 2}}, "¹⁷⁷Hf": {"I": "7/2", "γ/2π_MHz/T": 1.728, "Q_barn": 3.37, "natural_abundance_percent": 18.6, "tests_on_radicals": {"with pure d spin": "none", "with s-like spin": {"all_electron_a_in_HSE06_MHz": 511, "VASP's_error_percent": {"HSE06": 10, "r²SCAN": 10, "PBEsol": 12}}, "VASP's_error_in_b_in_HSE06_percent": -7}}}, "about_the_shells": "No symmetry was imposed on the runs. The approximate point group has those of the crystal's operations that keep the nearby atoms within 0.07 Å (0.2 Å in a flexible network, if its bonds match), and the main spins and their couplings within 15%, in HSE06 or on a mesh if one was run. Spins and tensors are averaged over it, since the supercell and its k-point often have less symmetry than the defect. Where they split like nuclei by more than that, the group found is too low. A shell is the nuclei of one element that lie about as far from the defect's middle and whose principal values match within about 5% of the largest, by symmetry or by chance. Its values are their mean, and its place, neighbours and axis are those of one of them. Only the defect's own atoms, those with the most spin and the most strongly coupled are given, and none that lies nearly as close to the defect's image in the next cell. The values are for one frozen structure, whose spin can be gathered on fewer atoms than ESR finds. A real centre that hops or tunnels between like distortions shows their average, and one on another of the host's sites may differ.", "approximate_point_group": "C1", "shells": [{"nucleus": "¹⁴N", "count": 1, "role": "the defect's own and the one with the most spin in HSE06", "place_Å": "-0.44 0.79 -0.35", "neighbours": "1 Ti at 1.94 Å and 2 Hf at 2.26 Å", "spin_on_each_atom": {"HSE06": 0.846, "DD-PBE0": 0.836, "r²SCAN": 0.824, "PBEsol": 0.745}, "spin_in_its_sphere_in_HSE06": {"s": 0.018, "p": 0.535}, "isotropic_a_MHz": {"HSE06": 21.4, "DD-PBE0": 20.1, "r²SCAN": 45.1, "PBEsol": 16.0}, "core's_part_of_a_in_HSE06_MHz": -38.8, "axial_b_MHz": {"HSE06": 36.9, "DD-PBE0": 36.6, "r²SCAN": 36.8, "PBEsol": 32.5}, "principal_values_in_HSE06_MHz": [95.1, -15.6, -15.4], "axis_of_b_in_HSE06": "0.72 0.59 0.37", "quadrupole_coupling_eQVzz/h_MHz": {"HSE06": 5.5, "DD-PBE0": 5.5, "r²SCAN": 5.38, "PBEsol": 5.14}, "η_in_HSE06": 0.08}, {"nucleus": "⁴⁷Ti", "count": 1, "role": "the defect's own", "place_Å": "0.44 -0.79 0.35", "from_the_nearest_atom_with_the_most_spin_Å": 1.94, "neighbours": "1 N at 1.94 Å and 6 O at 2.03 to 2.28 Å", "spin_on_each_atom": {"HSE06": -0.018, "DD-PBE0": -0.017, "r²SCAN": -0.02, "PBEsol": -0.008}, "spin_in_its_sphere_in_HSE06": {"s": -0.002, "p": -0.002, "d": -0.021}, "isotropic_a_MHz": {"HSE06": 4.56, "DD-PBE0": 4.42, "r²SCAN": 6.77, "PBEsol": 3.56}, "core's_part_of_a_in_HSE06_MHz": -1.58, "axial_b_MHz": {"HSE06": 0.36, "DD-PBE0": 0.37, "r²SCAN": 0.33, "PBEsol": 0.49}, "principal_values_in_HSE06_MHz": [5.27, 4.56, 3.85], "quadrupole_coupling_eQVzz/h_MHz": {"HSE06": 31.1, "DD-PBE0": 31.2, "r²SCAN": 31.3, "PBEsol": 31.3}, "η_in_HSE06": 0.92}, {"nucleus": "¹⁷O", "count": 1, "place_Å": "-1.18 -1.72 -0.95", "from_the_nearest_atom_with_the_most_spin_Å": 2.68, "neighbours": "3 Hf at 2.11 to 2.21 Å and 1 Ti at 2.28 Å", "spin_on_each_atom": {"HSE06": 0.037, "DD-PBE0": 0.038, "r²SCAN": 0.039, "PBEsol": 0.045}, "spin_in_its_sphere_in_HSE06": {"s": 0.002, "p": 0.03}, "isotropic_a_MHz": {"HSE06": -18.6, "DD-PBE0": -18.2, "r²SCAN": -20.0, "PBEsol": -15.2}, "core's_part_of_a_in_HSE06_MHz": 4.72, "axial_b_MHz": {"HSE06": -6.11, "DD-PBE0": -6.22, "r²SCAN": -6.51, "PBEsol": -6.96}, "principal_values_in_HSE06_MHz": [-30.8, -12.6, -12.4], "axis_of_b_in_HSE06": "0.31 0.93 0.18", "quadrupole_coupling_eQVzz/h_MHz": {"HSE06": -2.09, "DD-PBE0": -2.11, "r²SCAN": -2.13, "PBEsol": -2.15}, "η_in_HSE06": 0.31}, {"nucleus": "¹⁷O", "count": 1, "place_Å": "-3.08 0.26 -0.40", "from_the_nearest_atom_with_the_most_spin_Å": 2.69, "neighbours": "3 Hf at 2.02 to 2.16 Å", "spin_on_each_atom": {"HSE06": 0.036, "DD-PBE0": 0.037, "r²SCAN": 0.04, "PBEsol": 0.049}, "spin_in_its_sphere_in_HSE06": {"s": 0.002, "p": 0.03}, "isotropic_a_MHz": {"HSE06": -12.2, "DD-PBE0": -11.8, "r²SCAN": -14.1, "PBEsol": -9.71}, "core's_part_of_a_in_HSE06_MHz": 4.99, "axial_b_MHz": {"HSE06": -6.26, "DD-PBE0": -6.42, "r²SCAN": -6.96, "PBEsol": -7.95}, "principal_values_in_HSE06_MHz": [-24.7, -5.98, -5.92], "axis_of_b_in_HSE06": "1.00 -0.03 -0.02", "quadrupole_coupling_eQVzz/h_MHz": {"HSE06": 1.82, "DD-PBE0": 1.78, "r²SCAN": 1.68, "PBEsol": 1.58}, "η_in_HSE06": 0.44}, {"nucleus": "¹⁷O", "count": 1, "place_Å": "2.11 0.22 -0.34", "from_the_nearest_atom_with_the_most_spin_Å": 2.61, "neighbours": "2 Hf at 2.04 to 2.14 Å and 1 Ti at 2.07 Å", "spin_on_each_atom": {"HSE06": 0.035, "DD-PBE0": 0.036, "r²SCAN": 0.041, "PBEsol": 0.055}, "spin_in_its_sphere_in_HSE06": {"s": 0.001, "p": 0.03}, "isotropic_a_MHz": {"HSE06": -8.86, "DD-PBE0": -8.53, "r²SCAN": -10.7, "PBEsol": -7.0}, "core's_part_of_a_in_HSE06_MHz": 4.98, "axial_b_MHz": {"HSE06": -6.19, "DD-PBE0": -6.43, "r²SCAN": -7.19, "PBEsol": -8.82}, "principal_values_in_HSE06_MHz": [-21.3, -2.84, -2.5], "axis_of_b_in_HSE06": "0.88 -0.48 0.02", "quadrupole_coupling_eQVzz/h_MHz": {"HSE06": 1.88, "DD-PBE0": 1.81, "r²SCAN": 1.63, "PBEsol": 1.32}, "η_in_HSE06": 0.87}, {"nucleus": "¹⁷⁷Hf", "count": 1, "place_Å": "0.06 1.93 -2.24", "from_the_nearest_atom_with_the_most_spin_Å": 2.26, "neighbours": "6 O at 2.03 to 2.24 Å and 1 N at 2.26 Å", "spin_on_each_atom": {"HSE06": -0.005, "DD-PBE0": -0.005, "r²SCAN": -0.006, "PBEsol": -0.004}, "spin_in_its_sphere_in_HSE06": {"d": -0.007}, "isotropic_a_MHz": {"HSE06": -16.4, "DD-PBE0": -15.8, "r²SCAN": -18.0, "PBEsol": -13.0}, "axial_b_MHz": {"HSE06": -0.35, "DD-PBE0": -0.34, "r²SCAN": -0.37, "PBEsol": -0.26}, "principal_values_in_HSE06_MHz": [-17.1, -16.3, -15.8], "axis_of_b_in_HSE06": "0.70 0.64 -0.31"}, {"nucleus": "¹⁷⁷Hf", "count": 1, "place_Å": "-2.25 1.94 0.36", "from_the_nearest_atom_with_the_most_spin_Å": 2.26, "neighbours": "6 O at 2.02 to 2.26 Å and 1 N at 2.26 Å", "spin_on_each_atom": {"HSE06": -0.005, "DD-PBE0": -0.005, "r²SCAN": -0.007, "PBEsol": -0.004}, "spin_in_its_sphere_in_HSE06": {"d": -0.007}, "isotropic_a_MHz": {"HSE06": -14.8, "DD-PBE0": -14.4, "r²SCAN": -16.5, "PBEsol": -12.4}, "axial_b_MHz": {"HSE06": -0.5, "DD-PBE0": -0.49, "r²SCAN": -0.55, "PBEsol": -0.38}, "principal_values_in_HSE06_MHz": [-15.8, -14.7, -14.0], "axis_of_b_in_HSE06": "0.89 -0.45 0.12"}, {"nucleus": "¹⁷O", "count": 1, "place_Å": "-1.69 0.94 -2.92", "from_the_nearest_atom_with_the_most_spin_Å": 2.86, "neighbours": "3 Hf at 2.04 to 2.15 Å", "spin_on_each_atom": {"HSE06": 0.017, "DD-PBE0": 0.017, "r²SCAN": 0.018, "PBEsol": 0.021}, "spin_in_its_sphere_in_HSE06": {"s": 0.001, "p": 0.014}, "isotropic_a_MHz": {"HSE06": -6.89, "DD-PBE0": -6.74, "r²SCAN": -7.63, "PBEsol": -5.92}, "core's_part_of_a_in_HSE06_MHz": 2.31, "axial_b_MHz": {"HSE06": -3.09, "DD-PBE0": -3.15, "r²SCAN": -3.32, "PBEsol": -3.55}, "principal_values_in_HSE06_MHz": [-13.1, -3.83, -3.76], "axis_of_b_in_HSE06": "0.33 -0.04 0.94", "quadrupole_coupling_eQVzz/h_MHz": {"HSE06": 2.03, "DD-PBE0": 2.0, "r²SCAN": 1.9, "PBEsol": 1.79}, "η_in_HSE06": 0.74}], "agreement_between_methods": {"about": "Each is against HSE06. The overlap is 1 − Σ|s − s′|/Σ(|s| + |s′|) over all atoms, and is 1 where their spins are the same. The counts and the mean are over the shells above that have a principal value of 5 MHz or more in HSE06, and the mean is of the changes' sizes, in the principal value whose axis lies nearest to that of HSE06's largest. DD-PBE0 has nearly HSE06's share of exact exchange in this host, so their agreement is little test.", "DD-PBE0": {"overlap_of_the_atoms'_spins": 0.99, "shells_with_the_same_sign_of_a": "8 of 8", "same_strongest_shell": true, "mean_change_in_the_largest_principal_value_percent": 2}, "r²SCAN": {"overlap_of_the_atoms'_spins": 0.98, "shells_with_the_same_sign_of_a": "8 of 8", "same_strongest_shell": true, "mean_change_in_the_largest_principal_value_percent": 17}, "PBEsol": {"overlap_of_the_atoms'_spins": 0.9, "shells_with_the_same_sign_of_a": "8 of 8", "same_strongest_shell": true, "mean_change_in_the_largest_principal_value_percent": 12}}, "host_crystal": {"space_group": "Pca2_1", "primitive_cell_Å": ["0.0000 5.0301 0.0000", "0.0000 0.0000 5.0588", "5.2461 0.0000 0.0000"], "supercell_matrix": [[-2, 1, -1], [1, -2, -1], [-1, -2, 1]], "nearest_image_Å": 12.4}, "run_times": ["a rough start in PBEsol or PBEsol+U, an HSE06 relaxation, and the couplings in HSE06 and then in the three other methods, in VASP (144 atoms): 5,039 s on 16 vCPUs (Intel Xeon)."]}